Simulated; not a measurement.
{"formula": "ErOF", "space_group": "R-3m", "property": "Seebeck coefficient against doping and temperature", "of": {"carriers": "electrons"}, "method": {"name": "Boltzmann equation at a constant relaxation time, on r²SCAN's bands with spin–orbit coupling", "program": "VASP 6.6.1 and BoltzTraP2 26.3.1", "known_error": "In our only tests with gaps over 1 eV in r²SCAN, on three oxides and TiCoSb, whose gaps reach 2.2 eV, it fell short of all 14 measured coefficients, typically by a third."}, "notes": ["The bands are VASP's, with its own PAW files, since our DFT code can't give spin–orbit coupling with the PAW files that we made to hold 4f in the core. So their gap without the coupling can differ from the ground state's.", "BoltzTraP2 interpolated the bands from 113 k-points that symmetry leaves distinct, and misses further points near the edges by about 1 meV.", "Each mass is that of one parabolic band with as many electrons and the same conductivity or Seebeck coefficient.", "While one sign of carrier conducts, the coefficient depends on how the relaxation time changes with energy, and not on its length. The second set of values has scattering in proportion to the density of states, which in doped crystals missed measurements by more, nearly always falling short, and sometimes had the wrong sign.", "The highest power factor is sought among the dopings of 10¹⁷ to 10²¹ per cm³ that give the coefficient the carriers' own sign, and leave the Fermi level within 0.5 eV of the gap.", "Doping only moves the Fermi level in the static crystal's bands, which is crude at 10²¹ per cm³. Phonon drag and polarons are left out, and whether the crystal can be so doped or so heated isn't calculated.", "The remaining notes are on the crystal's structure and ground state.", "Er is calculated as trivalent, with its 4f electrons held in the core, so their moment and levels are left out. Its PAW file is pslibrary's, regenerated with an added f projector that was set by agreement with VASP.", "The gap in r²SCAN is usually too narrow, but the 4f levels that are left out, above all Pr's and Tb's, can really lie inside a wide gap, and make the real one narrower still."], "caution": "Some of these results are doubtful; see the notes after them.", "structure": {"cell": {"a": 3.745, "c": 18.623}, "sites": [["Er", "6c", 0, 0, 0.2416], ["O", "6c", 0, 0, 0.1212], ["F", "6c", 0, 0, 0.3695]], "relaxed_in": "r²SCAN", "starting_structure": "a calculated one from the Materials Project"}, "values": {"net_doping_per_cm3": [1e+18, 1e+19, 1e+20, 1e+21], "seebeck_coefficient_microvolt_per_K": {"300 K": [-666, -467, -269, -82], "600 K": [-725, -526, -328, -133], "900 K": [-760, -561, -363, -166]}, "seebeck_coefficient_with_scattering_by_density_of_states_microvolt_per_K": {"300 K": [-659, -461, -263, -76], "600 K": [-716, -518, -319, -122], "900 K": [-746, -547, -349, -150]}, "seebeck_coefficient_by_axis_microvolt_per_K": {"a": {"300 K": [-665, -467, -269, -81], "600 K": [-725, -526, -328, -133], "900 K": [-759, -560, -362, -165]}, "c": {"300 K": [-678, -480, -282, -102], "600 K": [-765, -567, -370, -185], "900 K": [-844, -646, -449, -263]}}, "conductivity_over_relaxation_time_1e18_per_ohm_m_s": {"300 K": [0.021, 0.21, 2.1, 20], "600 K": [0.02, 0.2, 2.0, 19], "900 K": [0.019, 0.19, 1.9, 18]}, "conductivity_over_relaxation_time_by_axis_1e18_per_ohm_m_s": {"a": {"300 K": [0.031, 0.31, 3.1, 30], "600 K": [0.03, 0.3, 2.9, 28], "900 K": [0.028, 0.28, 2.8, 27]}, "c": {"300 K": [0.00031, 0.0031, 0.031, 0.34], "600 K": [0.00036, 0.0036, 0.036, 0.4], "900 K": [0.00045, 0.0045, 0.046, 0.52]}}, "fermi_level_above_the_conduction_band_bottom_eV": {"300 K": [-0.15, -0.09, -0.02, 0.08], "600 K": [-0.33, -0.21, -0.09, 0.07], "900 K": [-0.53, -0.35, -0.17, 0.04]}, "conductivity_mass_in_electron_masses": {"300 K": [1.4, 1.4, 1.4, 1.4], "600 K": [1.4, 1.4, 1.4, 1.5], "900 K": [1.5, 1.5, 1.5, 1.6]}, "seebeck_mass_in_electron_masses": {"300 K": [3.8, 3.8, 3.7, 2.8], "600 K": [3.0, 3.0, 3.0, 2.6], "900 K": [2.6, 2.6, 2.6, 2.4]}, "highest_power_factor_over_relaxation_time_1e10_W_per_m_K2_s": {"300 K": 19, "600 K": 36, "900 K": 50}, "doping_at_that_power_factor_per_cm3": {"300 K": 3e+20, "600 K": 6e+20, "900 K": 9e+20}, "seebeck_coefficient_at_that_power_factor_microvolt_per_K": {"300 K": -168, "600 K": -171, "900 K": -176}, "gap_of_these_bands_eV": 5.71}, "ground_state": {"method": "r²SCAN", "program": "our DFT code", "energy_above_hull_meV_per_atom": 0, "magnetic_order_without_4f_moments": "none"}, "notes_on_the_results": {"notes": ["The bands have a gap of 5.71 eV, against a gap of 5.74 eV without spin–orbit coupling. The 4f electrons of Er are held in the core. That leaves out their moments, which would scatter the carriers, and their levels, which may lie in the gap and trap them.", "Within 0.3 eV of their bottom, the conduction bands have minima at a point near k = (0.33, 0.34, 0.12) (2 valleys). Here k is in the reciprocal axes of the conventional cell. Valleys with a barrier of under 15 meV between them count as one.", "The values without an axis are for grains of all orientations side by side. It can conduct under 5% as well along c as it does at best, so the coefficient there is of little use."]}, "run_times": {"this_property": ["VASP, r²SCAN single point, 2 runs (6 atoms): 30 s (64 k-points, light settings) and 30 s (256 k-points) on 4 vCPUs.", "VASP, r²SCAN single point with band energies (6 atoms, 108 k-points, bands at 110 k-points): 1.8 min on 4 vCPUs (AMD EPYC).", "VASP, r²SCAN+SOC single point with band energies, 2 runs (6 atoms, 108 k-points): 8.6 min (bands at 79 k-points) and 10 min (bands at 58 k-points) on 4 vCPUs (AMD EPYC).", "BoltzTraP2, band interpolation and Boltzmann transport (6 atoms, 4 bands, 113 irreducible k-points): 5 s on 4 vCPUs (Intel Xeon).", "BoltzTraP2, band interpolation and search for valleys (6 atoms, 4 bands, 113 irreducible k-points): 3 s on 4 vCPUs (Intel Xeon).", "Together these used 86 vCPU-minutes."]}}